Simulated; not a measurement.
{"formula": "C8H8CaO8", "space_group": "P-1", "property": "refractive index and optical absorption", "method": {"name": "r²SCAN+rVV10 by independent particles, moved to HSE06's gap, without excitons, local fields, phonons or spin–orbit coupling", "program": "dft", "known_error": "In our tests on 54 crystals with direct gaps over 1.2 eV, it missed the refractive index measured below the gap by 3% on average, while Abbe numbers were about a quarter too high, and absorption near the edge was often only half the measured."}, "notes": ["Local fields, which are strong in a molecule or a molecular ion, would lower the index most along its bonds, and can halve the birefringence, though they hardly changed a carbonate's.", "The onsets share the error of HSE06's gap. In our tests on 150 semiconductors to which it gave 1 to 4 eV, HSE06 missed the measured gap by 0.3 eV on average, and was up to about 1 eV too narrow in ionic ones.", "Coordinates of k are in the reciprocal axes of the conventional cell.", "The remaining notes are on the crystal's structure and ground state.", "The gap in r²SCAN+rVV10 is typically 20 to 30% too narrow, by our tests."], "caution": "Some of these results are doubtful; see the notes after them.", "structure": {"cell": {"a": 5.98, "b": 7.472, "c": 10.867, "alpha": 106.15, "beta": 94.31, "gamma": 93.13}, "sites": [["Ca", "2i", 0.1425, 0.0713, 0.1711], ["H", "2i", 0.1523, 0.249, 0.7628], ["H", "2i", 0.143, 0.4688, 0.2106], ["H", "2i", 0.1647, 0.6555, 0.0779], ["H", "2i", 0.1781, 0.822, 0.5977], ["H", "2i", 0.2935, 0.1062, 0.8162], ["H", "2i", 0.2647, 0.8884, 0.3832], ["H", "2i", 0.3512, 0.2512, 0.5887], ["H", "2i", 0.4689, 0.0035, 0.3592], ["C", "2i", 0.1236, 0.5614, 0.6544], ["C", "2i", 0.314, 0.5886, 0.0446], ["C", "2i", 0.3162, 0.5285, 0.5742], ["C", "2i", 0.3549, 0.8194, 0.9204], ["C", "2i", 0.3772, 0.4386, 0.0875], ["C", "2i", 0.4007, 0.6686, 0.5222], ["C", "2i", 0.4169, 0.3604, 0.5504], ["C", "2i", 0.4338, 0.654, 0.9584], ["O", "2i", 0.0352, 0.7167, 0.6676], ["O", "2i", 0.0554, 0.4405, 0.7067], ["O", "2i", 0.1444, 0.1333, 0.7879], ["O", "2i", 0.1692, 0.8778, 0.9599], ["O", "2i", 0.2581, 0.3813, 0.1722], ["O", "2i", 0.307, 0.8357, 0.5438], ["O", "2i", 0.3261, 0.9366, 0.3174], ["O", "2i", 0.4685, 0.8962, 0.8539]], "relaxed_in": "r²SCAN+rVV10", "starting_structure": "a measured one from the Crystallography Open Database"}, "values": {"refractive_index_at_long_wavelengths": 1.76, "electronic_permittivity": 3.11, "refractive_index_at_589_nm": 1.83, "refractive_index_at_589_nm_by_polarisation": {"at 49° from c": 1.5, "at 26° from b": 1.96, "at 44° from c": 1.98}, "birefringence_at_long_wavelengths": 0.408, "birefringence_at_589_nm": 0.48, "abbe_number": 13, "onset_of_direct_absorption_at_1_per_μm_eV": 3.22, "onset_above_band_gap_eV": 0.04, "onset_of_direct_absorption_at_10_per_μm_eV": 3.39, "direct_absorption_at_589_nm_per_μm": 0, "efficiency_of_an_ideal_solar_cell_0.5_μm_thick_by_direct_absorption_percent": 2.7}, "ground_state": {"method": "r²SCAN+rVV10", "program": "dft", "energy_above_hull_meV_per_atom": 122, "magnetic_order": "none"}, "notes_on_the_results": {"notes": ["Every transition is moved up by 0.80 eV, which makes the least direct gap 3.18 eV, as in HSE06. That is also its band gap, to within 0.02 eV.", "The transition across r²SCAN+rVV10's least direct gap, at the zone-boundary point k = (0.5, 0, 0), is weak: its Kane energy 2|p|²/m is 0.16 eV, as a mean over polarisations. The first transition at that point whose mean Kane energy is 1 eV or more lies 2.24 eV higher.", "Some polarisation reaches 1 per μm at 3.18 eV, but from 4.08 to 4.43 eV none does, and only at 5.10 eV do they all. The first polarisation lies at 17° from b and the last at 54° from a, 83° apart. In between, the strongest absorption falls back to 0.00 per μm, at 4.22 eV.", "Up to 10 eV, the mean ε₂, smoothed, has 5 peaks, of which the lowest in energy and the most prominent are 2.1 at 3.6 eV, 2.9 at 5.0 eV, 3.4 at 5.5 eV and 2.0 at 6.7 eV.", "Sunlight (AM1.5G) offers 1.1 mA/cm² above the band gap of 3.17 eV, of which a film 500 nm thick on a mirror, with no reflection at its front, absorbs 1.0. With only the radiative loss of a perfect absorber with that gap, a film's efficiency would be 2.7%.", "A weaker band lies below the main absorption, and the onset at 1 per μm may be either's.", "The remaining notes are on the crystal's structure and ground state.", "Its volume ends 6% smaller than in the measured structure from which it began."]}, "run_times": {"this_property": ["HSE06 single point with band energies (50 atoms, 24 k-points, bands at 5 k-points): 31 s on 32 vCPUs (AMD EPYC).", "r²SCAN+rVV10 single point with independent-particle optics, 2 runs (50 atoms, 48 k-points): 30 s (1 k-point for the optics, 74 empty bands) and 8.8 min (126 empty bands) on 16 vCPUs (AMD EPYC).", "Together these used 2.7 vCPU-hours."]}}